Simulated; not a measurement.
{"formula": "La3AgSiSe7", "space_group": "P6_3", "property": "self-trapping of a carrier as a small polaron", "of": {"carrier": "hole"}, "method": {"name": "r²SCAN supercell at one k-point, searched from several distortions in PBEsol, with the carrier's self-interaction avoided by taking its energy from an orbital of the distorted, neutral cell and its forces from a run with a twentieth of it, and corrected for the cell's size", "program": "VASP 6.6.1, with our DFT code for the permittivities, and pydefect 0.10.1 for the correction", "known_error": "In 34 cases in oxides and halides, of which only three were free holes, it agreed with measurement on whether a carrier traps itself."}, "notes": ["A starting distortion around a single atom was calculated for Se, and for no other element.", "Only a few of the crystal's bonds and sites were distorted, so a trap elsewhere isn't ruled out.", "The remaining notes are on the crystal's structure and ground state.", "r²SCAN puts Cu's and Ag's filled d levels too high, so such a compound's gap is typically 0.6 to 1.1 eV too narrow, and can close."], "caution": "Some of these results are doubtful; see the notes after them.", "values": {"trapping_energy_eV": 0.0}, "structure": {"cell": {"a": 10.9, "c": 6.103}, "sites": [["Ag", "2a", 0, 0, 0], ["La", "6c", 0.1247, 0.3578, 0.4606], ["Si", "2b", "1/3", "2/3", 0.8696], ["Se", "2b", "1/3", "2/3", 0.2381], ["Se", "6c", 0.0916, 0.266, 0.9745], ["Se", "6c", 0.1125, 0.5884, 0.7249]], "relaxed_in": "r²SCAN", "starting_structure": "a measured one from the Crystallography Open Database"}, "ground_state": {"method": "r²SCAN", "program": "our DFT code", "energy_above_hull_meV_per_atom": 0, "magnetic_order": "none"}, "notes_on_the_results": {"notes": ["The supercell has 48 atoms, and its images lie 10.9 Å apart. In that cell, at one mean-value k-point, away from Γ, VASP relaxed five starting distortions with PBEsol, and then with r²SCAN the lowest that stayed localised and the likeliest that didn't. In r²SCAN, at that k-point, the undistorted cell's highest filled orbital is 75% on Se, 13% on Ag and 11% on La, counting only what lies within spheres about the atoms.", "No self-trapped hole was found. Held on a pair of Se that were 3.56 Å apart, it costs 0.08 eV more than a free hole at the valence-band top, and is on the verge of spreading out. So the trapping energy is given as 0, though that cost is within this method's error. A large polaron, wider than the cell, isn't ruled out.", "The remaining notes are on the crystal's structure and ground state.", "Its volume ends 8% larger than in the measured structure from which it began, which is beyond the usual error."]}, "run_times": {"this_property": ["Our DFT code, r²SCAN single point (24 atoms, 36 k-points): 45 s on 4 vCPUs (Intel Xeon).", "Our DFT code, r²SCAN DFPT Γ-point phonons, permittivity and Born charges with their ground state (24 atoms, 45 k-points, further k-points of its own for the field's response): 3.1 min on 16 vCPUs (AMD EPYC).", "pydefect, finite-size charge corrections, 4 runs: 2 to 3 s each on 4 vCPUs (AMD EPYC), summing to 9 s."]}}